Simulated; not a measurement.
{"formula": "SbP4O12", "space_group": "P-1", "property": "relaxed structure and formation energy", "method": {"name": "r²SCAN", "program": "dft", "known_error": "On oxides and halides in our tests, it missed measured formation enthalpies by 0.07 eV per atom and volumes by 1% on average. Its competing phases and elements may have used one too. Put on one zero, their energies agreed within 0.13 meV per atom in nine of ten, but about one magnetic run in fifty ended in another state."}, "notes": ["DFT took every step of the relaxation. No distortion of lower symmetry was looked for, except any that an order of spins or orbitals brings, so the crystal may be unstable against one.", "The values with spin–orbit coupling rest on a further run, with no atom moved. All the others leave it out.", "The hull is built from a list of measured and predicted phases of these elements, in the same method. Most of those were relaxed by a learned potential and then loosely by DFT, which in a few left the potential's cell as it was.", "A label such as Sb1 counts that element's sites, in the structure's order.", "The formation energy is relative to rhombohedral Sb, black P (measured enthalpies usually start from red P or else from white P, which lies higher) and O₂ molecules.", "The relaxed crystal is itself among the listed phases, one from the Materials Project.", "The gap in r²SCAN is typically 20 to 30% too narrow, by our tests."], "caution": "Some of these results are doubtful; see the notes after them.", "structure": {"cell": {"a": 7.101, "b": 7.734, "c": 9.941, "alpha": 94.49, "beta": 108.07, "gamma": 112.7}, "sites": [["Sb", "1a", 0, 0, 0], ["Sb", "1g", 0, 0.5, 0.5], ["P", "2i", -0.0284, 0.3405, 0.8041], ["P", "2i", 0.28, 0.7133, 0.0077], ["P", "2i", 0.2883, 0.2581, 0.5401], ["P", "2i", 0.4825, 0.3264, 0.3158], ["O", "2i", -0.027, 0.1494, 0.8088], ["O", "2i", 0.0914, 0.6283, 0.3522], ["O", "2i", 0.1222, 0.7916, 0.9309], ["O", "2i", 0.1087, 0.3162, 0.4515], ["O", "2i", 0.2013, 0.6327, 0.1401], ["O", "2i", 0.2368, 0.1054, 0.6159], ["O", "2i", 0.2027, 0.5055, 0.9012], ["O", "2i", 0.2889, 0.6696, 0.6503], ["O", "2i", 0.3296, 0.2346, 0.1657], ["O", "2i", 0.3939, 0.2193, 0.4276], ["O", "2i", 0.4862, 0.4607, 0.6431], ["O", "2i", 0.5173, 0.8151, 0.061]], "relaxed_in": "r²SCAN", "before_relaxation": {"source": "a calculated one from the Materials Project", "space_group": "P-1", "cell": {"a": 7.436, "b": 7.937, "c": 10.032, "alpha": 95.18, "beta": 109.07, "gamma": 113.03}, "sites": [["Sb", "1a", 0, 0, 0], ["Sb", "1g", 0, 0.5, 0.5], ["P", "2i", 0.0095, 0.3509, 0.8154], ["P", "2i", 0.2687, 0.7307, 0.0228], ["P", "2i", 0.2787, 0.2677, 0.5336], ["P", "2i", 0.4875, 0.3198, 0.3181], ["O", "2i", 0.0329, 0.1734, 0.8309], ["O", "2i", 0.0442, 0.6303, 0.344], ["O", "2i", 0.1065, 0.7903, 0.931], ["O", "2i", 0.1136, 0.3311, 0.4376], ["O", "2i", 0.1782, 0.6424, 0.1465], ["O", "2i", 0.2179, 0.1146, 0.6035], ["O", "2i", 0.2215, 0.5308, 0.9198], ["O", "2i", 0.2949, 0.6864, 0.638], ["O", "2i", 0.3405, 0.219, 0.165], ["O", "2i", 0.3892, 0.2287, 0.4282], ["O", "2i", 0.4718, 0.4657, 0.6495], ["O", "2i", 0.4972, 0.8512, 0.094]]}}, "values": {"formation_energy_eV_per_atom": -2.033, "energy_above_hull_meV_per_atom": 48, "cohesive_energy_eV_per_atom": 4.98, "band_gap_eV": 2.7, "gap_is_direct": false, "least_direct_gap_eV": 2.75, "density_g_per_cm3": 3.12, "volume_Å3_per_atom": 13.72, "magnetic_order": "none", "formation_energy_with_spin_orbit_eV_per_atom": -2.03, "band_gap_with_spin_orbit_eV": 2.7, "least_direct_gap_with_spin_orbit_eV": 2.75, "dimensions_of_bonding": 3, "is_polar": false, "nearest_neighbours_Å": {"P–O": 1.44, "Sb–O": 1.95}, "neighbours": {"Sb1": "6 O (2 at 2.26, 2 at 2.30 and 2 at 2.31 Å) [SbO₆ octahedron, angles 80 to 100°]", "Sb2": "6 O (2 at 1.95 and 4 at 1.97 Å) [SbO₆ octahedron]", "P1, P2, P3 and P4": "4 O at 1.44 to 1.66 Å", "O1, O3 and O9": "1 P at 1.46 to 1.51 Å and 1 Sb at 2.26 to 2.31 Å (P–O–Sb 129 to 150°)", "O2, O4 and O8": "1 P at 1.54 to 1.55 Å and 1 Sb at 1.95 to 1.97 Å (P–O–Sb 132 to 149°)", "O5, O7, O10 and O11": "2 P at 1.57 to 1.66 Å (129 to 136° apart)", "O6 and O12": "1 P at 1.44 to 1.45 Å"}, "lowest_mixture_of_other_formulas": [{"formula": "SbP2O7", "space_group": "Pna2_1", "share_of_atoms": 0.588, "formation_energy_eV_per_atom": -2.056, "structure_is_from": "the Materials Project"}, {"formula": "P2O5", "space_group": "Pnma", "share_of_atoms": 0.412, "formation_energy_eV_per_atom": -2.118, "structure_is_from": "the Materials Project"}], "energy_above_that_mixture_meV_per_atom": 48}, "notes_on_the_results": {"notes": ["The crystal's relaxation moved far from the starting structure.", "Through its 6 O, each Sb shares corners with 6 P. Through their 4 O, P1 and P4 each share corners with 2 Sb and 2 P (P–O–P 129 to 136°). Through their 4 O, P2 and P3 each share corners with 1 Sb and 2 P (P–O–P 129 to 136°).", "Started from a learned potential's guess instead, DFT ends with 18 of the 34 atoms over 0.15 Å from the places that are given, by up to 0.49 Å for O, in a cell that is strained by up to 4%. That is 20 meV higher for all 34 atoms together, though on another k-mesh.", "Another structure of this formula, one from the Materials Project in space group C2/c, lies 6 meV per atom below the crystal. That structure has a formation energy of −2.040 eV per atom and 12.2 Å³ per atom, and is listed with 34 atoms in its primitive cell. On its own mesh of k-points, that structure's gap is 0.5 eV in r²SCAN (a full calculation may find another magnetic order, and a gap that differs by about 1 eV).", "No moments survive from a start with parallel spins.", "The band gap is indirect, from the zone-boundary point k = (0, 0.5, −0.5) to the zone-boundary point k = (0, 0.5, 0). The least direct gap lies at the zone-boundary point k = (0, 0.5, 0). Here k is in the reciprocal axes of the conventional cell."]}, "run_times": {"relaxation_and_ground_state": ["The learned potential PET-MAD, first guess at the structure, which DFT may not use (34 atoms): 29 s on 4 vCPUs (AMD EPYC).", "r²SCAN single point, 4 runs (34 atoms): from 14 s (24 k-points, spin-polarised) to 23 s (100 k-points) on 16 vCPUs (AMD EPYC), summing to 73 s.", "r²SCAN single point (34 atoms, 12 k-points): 13 s on 4 vCPUs (AMD EPYC).", "r²SCAN relaxation, 3 runs (34 atoms): from 14 s (12 k-points, 9 steps) to 28 s (24 k-points, 11 steps) on 16 vCPUs (AMD EPYC), summing to 67 s.", "r²SCAN single point with band energies, 2 runs (34 atoms, 24 k-points): 21 s (bands at 61 k-points) and 24 s (bands at 94 k-points) on 16 vCPUs (AMD EPYC).", "r²SCAN+SOC single point with band energies (34 atoms, 12 k-points, bands at 13 k-points): 24 s on 16 vCPUs (AMD EPYC).", "Together these used 59 vCPU-minutes."]}}